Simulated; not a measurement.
{"formula": "BaPtP", "space_group": "P2_13", "property": "electric field gradients and quadrupole couplings", "method": {"name": "r²SCAN", "program": "dft", "known_error": "In our tests on 74 crystals, 83 quadrupole couplings of various elements lay typically 10% from the measured ones, and within 25% four times in five, though small ones can be far off."}, "notes": ["The gradients are for atoms at rest. Vzz is the tensor's principal value of largest size. A coupling is the size of eQVzz/h, for the isotope's tabulated quadrupole moment Q (Stone, IAEA, INDC(NDS)-0833, 2021).", "Spin–orbit coupling is left out, which can move the gradients at and beside Pt. In our tests it moved some heavy elements' by next to nothing, and Bi's in Bi₂Se₃ by over half."], "caution": "Some of these results are doubtful; see the notes after them.", "structure": {"cell": {"a": 6.57}, "sites": [["Ba", "4a", 0.1117, 0.1117, 0.1117], ["Pt", "4a", 0.4002, 0.4002, 0.4002], ["P", "4a", 0.8344, 0.8344, 0.8344]], "relaxed_in": "r²SCAN", "starting_structure": "a calculated one from the Materials Project"}, "values": {"sites": {"Ba": {"Vzz_1e21_V_per_m2": -5.88, "asymmetry": 0.0, "Vzz_axis": "along ⟨111⟩ (along its bonds to P and Pt)", "isotope": "137Ba", "quadrupole_coupling_size_MHz": 33.6, "highest_NQR_line_MHz": 16.8}, "Pt": {"Vzz_1e21_V_per_m2": null}, "P": {"Vzz_1e21_V_per_m2": -2.15, "asymmetry": 0.0}}}, "ground_state": {"method": "r²SCAN", "program": "dft", "energy_above_hull_meV_per_atom": 0, "magnetic_order": "none"}, "notes_on_the_results": {"notes": ["In 10²¹ V/m², Vzz comes out as +39.2 (asymmetry 0.00) at Pt. That isn't given as a value, since it's what is left of large parts that cancel, on which our codes have disagreed.", "At P, a coarser mesh of k-points may change the gradient by up to a quarter, or by 0.04 × 10²¹ V/m² where it is small.", "The remaining notes are on the crystal's structure and ground state.", "Learned potentials relaxed some other structures of this formula and put them higher, and DFT didn't calculate them, so one may still be lower."]}, "run_times": {"this_property": ["r²SCAN single point with electric field gradients (12 atoms, 686 k-points): 7 s on 16 vCPUs (AMD EPYC).", "r²SCAN single point with electric field gradients (12 atoms, 432 k-points): 22 s on 4 vCPUs (AMD EPYC).", "Together these used 3.3 vCPU-minutes."]}}